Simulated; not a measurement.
{"formula": "Nb15Rh", "space_group": "Pm-3m", "property": "optical response and colour of a metal", "method": {"name": "r²SCAN", "program": "dft", "known_error": "In our tests on 21 metals, its reflectance near 633 nm missed the measured one by 4 percentage points in the median, but by 19 to 28 in copper, TiN and AuAl₂, and in an earlier test by 38 in VN."}, "notes": ["The spectrum is that of independent particles, without local fields or spin–orbit coupling. The free electrons' damping isn't calculated, but taken as 0.1 eV. The transitions between bands are smeared by 0.1 eV, and their lifetimes, which would smooth peaks and dips, are left out.", "A reflectance is a flat surface's at normal incidence, and the colour is that of its mirror reflection in daylight. They and ε are means over polarisations. The film is free-standing and has that mean ε, and the sunlight is AM1.5G. The sphere is far smaller than the wavelength, and a value for a range is a mean over photon energy.", "The lowest plasmon is taken as the first energy at which ε₁ rises through zero with an ε₂ under 2, or under 5 if that zero is sharp. The strongest peak of energy loss can lie far higher. Over 8 eV ε₁ often grazes zero, so the plasmon can be many eV wide, and another zero could have counted. Its energy hasn't been tested against measurement."], "structure": {"cell": {"a": 6.563}, "sites": [["Nb", "1a", 0, 0, 0], ["Nb", "3c", 0, 0.5, 0.5], ["Nb", "3d", 0.5, 0, 0], ["Nb", "8g", 0.2516, 0.2516, 0.2516], ["Rh", "1b", 0.5, 0.5, 0.5]], "relaxed_in": "r²SCAN", "starting_structure": "a guess, made by putting other elements into another crystal's structure, and relaxing or resizing it with learned potentials"}, "values": {"unscreened_plasma_energy_of_free_electrons_eV": 6.84, "lowest_plasmon_eV": 10.62, "interband_onset_eV": null, "reflectance_percent": {"450 nm": 60, "550 nm": 62, "633 nm": 64, "650 nm": 64}, "permittivity_at_633_nm": {"ε1": -8.3, "ε2": 27}, "interband_ε2": {"0.5 eV": 73, "0.75 eV": 42, "1 eV": 27, "1.25 eV": 31, "1.5 eV": 31, "2 eV": 26, "3 eV": 17, "5 eV": 17}, "plasmonic_quality_−ε1/ε2_at_633_nm": 0.31, "colour_CIELAB": {"L*": 83, "a*": 2, "b*": 3, "C*": 3}, "sunlight_absorbed_by_an_opaque_piece_percent": 30, "daylight_through_a_10_nm_film_percent": 18, "absorption_of_a_small_sphere_in_water_um2_per_um3": {"400 to 700 nm": 12, "700 to 1350 nm": 3.6}, "mean_interband_ε2_from_800_to_2500_nm": 37}, "ground_state": {"method": "r²SCAN", "program": "dft", "energy_above_hull_meV_per_atom": 0, "magnetic_order": "none"}, "notes_on_the_results": {"notes": ["The mean ε₁ first rises through zero at 4.26 eV, but with an ε₂ of 15 that is too damped to count as a plasmon. The lowest zero that is sharp, or has little loss, is the plasmon at 10.62 eV.", "Up to 8 eV, the mean ε₂ of the transitions between bands has a local peak of 24 at 4.7 eV. It is already over 1 at 0.3 eV, the lowest energy that is looked at, so no onset is given. A clear window, in which it stays under 1 just above the plasmon, is looked for only where the plasmon lies under 5 eV.", "Between 0.5 and 5 eV, a small sphere of it in water absorbs with its most prominent peak at 4.20 eV, where its cross-section for each volume is 28 μm² per μm³ and ε is −0.68 + 15i. The sphere's plasmon needs ε₁ near −3.5 and a small ε₂."]}, "run_times": {"this_property": ["r²SCAN single point with independent-particle optics (16 atoms, 256 k-points, 275 bands, k·p interpolation between the k-points): 1.7 min on 4 vCPUs (AMD EPYC)."]}}